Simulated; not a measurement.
{"formula": "Eu2MgNbO6", "space_group": "P2_1/c", "property": "relaxed structure and formation energy", "method": {"name": "r²SCAN", "program": "dft", "known_error": "On oxides and halides in our tests, it missed measured formation enthalpies by 0.07 eV per atom and volumes by 1% on average. Its competing phases and elements may have used any of our builds. Put on one zero, their energies agreed within 0.13 meV per atom in nine of ten, but about one magnetic run in fifty ended in another state."}, "notes": ["A learned potential took the relaxation's first steps, and DFT finished it. No distortion of lower symmetry was looked for, except any that an order of spins or orbitals brings, so the crystal may be unstable against one.", "The hull is built from a list of measured and predicted phases of these elements, in the same method. Most of those were relaxed by a learned potential and then loosely by DFT, which in a few left the potential's cell as it was.", "In our tests the cohesive energies of 22 transition metals missed by 0.4 eV per atom on average, and a compound carries its elements' errors in proportion.", "A label such as O1 counts that element's sites, in the structure's order.", "Our list of phases has no other structure of this formula, so none was compared.", "r²SCAN can make the volume of a compound of divalent Eu 5% too small. It also binds trivalent Eu too weakly, by about 0.6 eV for each Eu atom beyond its usual error, in our test against measurement.", "r²SCAN can choose the wrong magnetic order in a metal."], "caution": "Some of these results are doubtful; see the notes after them.", "values": {"formation_energy_eV_per_atom": -3.232, "energy_above_hull_meV_per_atom": 0, "cohesive_energy_eV_per_atom": 6.19, "band_gap_eV": 0.0, "states_at_fermi_level_per_eV_per_atom": 1.01, "unenhanced_sommerfeld_coefficient_mJ_per_K2_per_mol_of_atoms": 2.39, "density_g_per_cm3": 6.96, "volume_Å3_per_atom": 12.34, "magnetic_order": "ferromagnetic", "kind_of_order_is_decided_in_this_method": false, "net_moment_μB_per_formula_unit": 13.0, "dimensions_of_bonding": 3, "is_polar": false, "nearest_neighbours_Å": {"Nb–O": 1.99, "Mg–O": 2.07, "Eu–O": 2.38}, "neighbours": {"Eu": "8 O at 2.38 to 2.77 Å [2 more O at 3.22 to 3.27 Å]", "Mg": "6 O (2 at 2.07 and 4 at 2.09 Å) [MgO₆ octahedron]", "Nb": "6 O (4 at 1.99 and 2 at 2.00 Å) [NbO₆ octahedron]", "O1": "1 Nb at 1.99 Å, 1 Mg at 2.09 Å and 3 Eu (1 at 2.41, 1 at 2.69 and 1 at 2.73 Å)", "O2": "1 Nb at 2.00 Å, 1 Mg at 2.09 Å and 3 Eu (1 at 2.42, 1 at 2.66 and 1 at 2.77 Å)", "O3": "1 Nb at 1.99 Å, 1 Mg at 2.07 Å and 2 Eu at 2.38 and 2.48 Å"}, "shortest_distances_of_other_pairs_Å": {"Eu–Mg": 3.23, "Eu–Nb": 3.25, "Eu–Eu": 3.89, "Mg–Nb": 3.94}, "lowest_mixture_of_other_formulas": [{"formula": "Eu3NbO6", "space_group": "P2_1/c", "share_of_atoms": 0.5, "formation_energy_eV_per_atom": -3.247, "structure_is_from": "the Materials Project"}, {"formula": "EuNbO4", "space_group": "C2/c", "share_of_atoms": 0.3, "formation_energy_eV_per_atom": -3.158, "structure_is_from": "the Materials Project"}, {"formula": "MgO", "space_group": "Fm-3m", "share_of_atoms": 0.2, "formation_energy_eV_per_atom": -2.973, "structure_is_from": "the Materials Project"}], "energy_above_that_mixture_meV_per_atom": -67}, "structure": {"cell": {"a": 5.537, "b": 5.655, "c": 9.622, "beta": 125.01}, "sites": [["Eu", "4e", 0.2403, 0.0456, 0.7487], ["Mg", "2a", 0, 0, 0], ["Nb", "2d", 0.5, 0, 0.5], ["O", "4e", 0.1682, 0.199, 0.4578], ["O", "4e", 0.2565, 0.7117, 0.4542], ["O", "4e", 0.3399, 0.0253, 0.2552]], "relaxed_in": "r²SCAN", "before_relaxation": {"source": "a guess, made by putting other elements into another crystal's structure, and relaxing or resizing it with learned potentials", "space_group": "P2_1/c", "cell": {"a": 5.544, "b": 5.692, "c": 9.628, "beta": 125.03}, "sites": [["Eu", "4e", 0.2378, 0.0493, 0.7485], ["Mg", "2a", 0, 0, 0], ["Nb", "2d", 0.5, 0, 0.5], ["O", "4e", 0.1631, 0.2007, 0.4542], ["O", "4e", 0.2516, 0.711, 0.4511], ["O", "4e", 0.3433, 0.0265, 0.2537]]}}, "notes_on_the_results": {"notes": ["The states at the Fermi level are averaged over about 0.1 eV. Its bands overlap so little that this average may be what gives it most of them, so they and the Sommerfeld coefficient are only rough.", "Through its 8 O, Eu shares faces with 1 Mg and 1 Nb, edges with 4 Eu, 2 Mg and 2 Nb, and corners with 6 Eu, 1 Mg and 1 Nb. Through its 6 O, Mg shares faces with 2 Eu, edges with 4 Eu, and corners with 2 Eu and 6 Nb. Through its 6 O, Nb shares faces with 2 Eu, edges with 4 Eu, and corners with 2 Eu and 6 Mg.", "The formation energy is relative to distorted bcc Eu (antiferromagnetic in r²SCAN), hcp Mg, bcc Nb and O₂ molecules.", "The relaxed crystal is itself among the listed phases, one built by analogy with a form of Eu₂MgIrO₆.", "Its Eu has a moment of about 6 μB, which marks it as trivalent, or nearly so. The real trivalent ion has no moment in its ground state, since its orbital moment, which is left out here, cancels its spin. r²SCAN also puts its one empty majority-spin 4f level at or just above the Fermi level, which closes any real gap or makes it far too narrow.", "The magnetic order is undecided, since the lowest states are too close to rank with confidence.", "It has no gap, as the valence and conduction bands overlap, by at least 0.05 eV. r²SCAN puts europium's filled 4f states too high, which often closes a gap, and then makes its magnetic order unreliable. In that functional the crystal's electrons nearly fill whole bands, so the real one may well be a semiconductor."]}, "run_times": {"relaxation_and_ground_state": ["The learned potential PET-OMat, first guess at the structure, which DFT may not use (20 atoms): 8 s on 4 vCPUs (Intel Xeon).", "r²SCAN single point (20 atoms, 36 k-points, spin-polarised): 34 s on 4 vCPUs (Intel Xeon).", "r²SCAN single point, 20 runs (spin-polarised): from 6 s (20 atoms, 120 k-points, light settings) to 2.4 min (20 atoms, 448 k-points) on 16 vCPUs, summing to 13 min.", "r²SCAN relaxation (20 atoms, 150 k-points, spin-polarised, 5 steps): 57 s on 16 vCPUs (Intel Xeon).", "r²SCAN single point with band energies, 2 runs (20 atoms, 448 k-points, spin-polarised): 33 s (bands at 261 k-points) and 39 s (bands at 32 k-points) on 16 vCPUs.", "Together these used 4.0 vCPU-hours."]}}